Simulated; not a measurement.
{"formula": "Tl4Pm3ErS8", "space_group": "R-3m", "property": "refractive index and optical absorption", "method": {"name": "r²SCAN+rVV10 by independent particles, moved to HSE06's gap, without excitons, local fields, phonons or spin–orbit coupling", "program": "our DFT code", "known_error": "We have no test with 4f electrons held in the core, and in our tests on 54 other crystals with direct gaps over 1.2 eV, it missed the refractive index measured below the gap by 3% on average."}, "notes": ["If p, d or f levels of Tl form a band edge, spin–orbit coupling mixes them, which can brighten a weak or forbidden transition, though not one that parity forbids, and can shrink the spread between polarisations. The 4f electrons of Pm and Er are held in the core, so every transition from or to them is missing, and the real crystal can absorb light below these onsets.", "The onsets share the error of HSE06's gap. In our tests on six semiconductors with 4f electrons in the core, HSE06's gap was narrower than the measured one, mostly an edge of absorption, by 0.35 eV on average and by up to 0.6.", "Coordinates of k are in the reciprocal axes of the conventional cell.", "The remaining notes are on the crystal's structure and ground state.", "Pm and Er are calculated as trivalent, with their 4f electrons held in the core, so those moments and levels are left out. Their PAW files are pslibrary's, regenerated with an added f projector that was set by agreement with VASP.", "The gap in r²SCAN+rVV10 is typically 20 to 30% too narrow, by our tests.", "The ground state's values with spin–orbit coupling are our DFT code's without it, plus the changes that VASP finds in r²SCAN, since our DFT code can't add it with our PAW files that hold 4f electrons in the core."], "structure": {"cell": {"a": 8.14, "c": 22.332}, "sites": [["Tl", "3a", 0, 0, 0], ["Tl", "9e", 0.5, 0, 0], ["Pm", "9d", 0.5, 0, 0.5], ["Er", "3b", 0, 0, 0.5], ["S", "6c", 0, 0, 0.2357], ["S", "18h", 0.1622, 0.8378, 0.5676]], "relaxed_in": "r²SCAN+rVV10", "starting_structure": "a calculated one from the Alexandria database"}, "values": {"refractive_index_at_long_wavelengths": 2.59, "electronic_permittivity": 6.69, "refractive_index_at_589_nm": 2.77, "refractive_index_at_589_nm_by_polarisation": {"across c": 2.75, "along c": 2.82}, "birefringence_at_long_wavelengths": 0.051, "birefringence_at_589_nm": 0.066, "abbe_number": null, "onset_of_direct_absorption_at_1_per_μm_eV": 3.02, "onset_above_band_gap_eV": 0.94, "onset_of_direct_absorption_at_10_per_μm_eV": 3.76, "direct_absorption_at_589_nm_per_μm": 0, "efficiency_of_an_ideal_solar_cell_0.5_μm_thick_by_direct_absorption_percent": 3.4}, "ground_state": {"method": "r²SCAN+rVV10", "program": "our DFT code", "energy_above_hull_meV_per_atom": 4, "magnetic_order_without_4f_moments": "none"}, "notes_on_the_results": {"notes": ["Every transition is moved up by 0.42 eV, which makes the least direct gap 2.15 eV, as in HSE06. The band gap in HSE06 is 2.08 eV, and without phonons nothing is absorbed between the two. The calculated cell is nearly 4 copies of a smaller one, whose bands it folds together, so the least direct gap here may be an indirect gap of that smaller cell.", "The transition across r²SCAN+rVV10's least direct gap, at the zone-boundary point k = (0, 0, 1.5) in this cell's folded zone, is weak: its Kane energy 2|p|²/m is 0.02 eV, as a mean over polarisations (0.00 across c and 0.07 along c). The first transition at that point whose mean Kane energy is 1 eV or more lies 0.82 eV higher.", "Direct absorption that is under 1 per μm, but can still matter in a thick piece, begins at the least direct gap of 2.15 eV.", "Some polarisation reaches 1 per μm at 2.98 eV, and at 3.20 eV all of them do, a spread of 0.23 eV. By axis, it is first reached at 3.20 eV across c and 2.98 eV along c.", "Up to 9 eV, the mean ε₂, smoothed by 0.1 eV, has peaks of 13 at 5.1 eV and 3.3 at 8.1 eV.", "The mean index rises by 0.1620 from 656 to 486 nm, for an Abbe number of 11.0, which doesn't count, since the crystal absorbs at or near those wavelengths.", "Sunlight (AM1.5G) offers 12.9 mA/cm² above the band gap of 2.08 eV, of which a film 500 nm thick on a mirror, with no reflection at its front, absorbs 2.2 by direct transitions. With only the radiative loss of a perfect absorber with that gap, a film's efficiency would be 3.4%."]}, "run_times": {"this_property": ["Our DFT code, HSE06 single point with band energies (16 atoms, 25 k-points, bands at 3 k-points): 2.2 min on 16 vCPUs (Intel Xeon).", "Our DFT code, r²SCAN+rVV10 single point with independent-particle optics (16 atoms, 50 k-points, 169 bands, k·p interpolation between the k-points): 44 s on 4 vCPUs (AMD EPYC).", "Our DFT code, r²SCAN+rVV10 single point with independent-particle optics (16 atoms, 50 k-points, 1 k-point for the optics, 49 empty bands): 19 s on 4 vCPUs (AMD EPYC).", "Together these used 40 vCPU-minutes."]}}